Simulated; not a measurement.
{"formula": "UO2(H2AsO4)2·H2O", "space_group": "C2/c", "property": "electric field gradients and quadrupole couplings", "method": {"name": "r²SCAN+rVV10", "program": "dft", "known_error": "In our tests on 74 crystals, 83 quadrupole couplings of various elements lay typically 10% from the measured ones, and within 25% four times in five, though small ones can be far off."}, "notes": ["The gradients are for atoms at rest. Vzz is the tensor's principal value of largest size. A coupling is the size of eQVzz/h, for the isotope's tabulated quadrupole moment Q (Stone, IAEA, INDC(NDS)-0833, 2021). A site's number counts its element's sites in the structure's order. The gradients are calculated with harder PAW data than usual, which can change the gradients at elements other than U by about a tenth.", "Spin–orbit coupling is left out, which can move the gradients at and beside U. In our tests it moved some heavy elements' by next to nothing, and Bi's in Bi₂Se₃ by over half.", "Our tests had no ²H. Where water or a CH₃, NH₃ or NH₄ group turns, a measured coupling is an average, and can be far smaller.", "The remaining notes are on the crystal's structure and ground state.", "Where empty 5f levels set the gap, that in r²SCAN+rVV10 can be far narrower than a hybrid functional's, and we haven't tested it against measurement.", "With spin–orbit coupling a gap in r²SCAN+rVV10 is usually too narrow, so it needn't be nearer the real one than the gap without."], "caution": "Some of these results are doubtful; see the notes after them.", "structure": {"cell": {"a": 13.091, "b": 8.765, "c": 8.896, "beta": 125.12}, "sites": [["U", "4e", 0, 0.1519, 0.25], ["H", "8f", 0.028, 0.1883, 0.6917], ["H", "8f", 0.0986, 0.399, 0.0815], ["H", "8f", 0.2432, 0.1081, 0.2207], ["As", "8f", 0.1861, 0.4935, 0.94], ["O", "4e", 0, 0.8758, 0.25], ["O", "8f", 0.0541, 0.1546, 0.4853], ["O", "8f", 0.0726, 0.4122, 0.9526], ["O", "8f", 0.1243, 0.364, 0.2859], ["O", "8f", 0.1998, 0.0536, 0.3488], ["O", "8f", 0.2297, 0.3515, 0.8566]], "relaxed_in": "r²SCAN+rVV10", "starting_structure": "a calculated one from the Materials Project"}, "values": {"sites": {"U": {"Vzz_1e21_V_per_m2": 108, "asymmetry": 0.02, "Vzz_axis": "towards a neighbouring O"}, "H1": {"Vzz_1e21_V_per_m2": 3.88, "asymmetry": 0.13, "isotope": "2H", "quadrupole_coupling_size_MHz": 0.268, "highest_NQR_line_MHz": 0.21}, "H2": {"Vzz_1e21_V_per_m2": 2.78, "asymmetry": 0.15, "isotope": "2H", "quadrupole_coupling_size_MHz": 0.192, "highest_NQR_line_MHz": 0.151}, "H3": {"Vzz_1e21_V_per_m2": 2.6, "asymmetry": 0.13, "isotope": "2H", "quadrupole_coupling_size_MHz": 0.18, "highest_NQR_line_MHz": 0.141}, "As": {"Vzz_1e21_V_per_m2": -4.08, "asymmetry": 0.61, "isotope": "75As", "quadrupole_coupling_size_MHz": 30.7, "highest_NQR_line_MHz": 16.2}, "O1": {"Vzz_1e21_V_per_m2": -15.7, "asymmetry": 0.63, "isotope": "17O", "quadrupole_coupling_size_MHz": 9.7, "highest_NQR_line_MHz": 2.73}, "O2": {"Vzz_1e21_V_per_m2": 0.54, "asymmetry": 0.42, "isotope": "17O", "quadrupole_coupling_size_MHz": 0.333, "highest_NQR_line_MHz": 0.097}, "O3": {"Vzz_1e21_V_per_m2": 13.4, "asymmetry": 0.95, "isotope": "17O", "quadrupole_coupling_size_MHz": 8.29, "highest_NQR_line_MHz": 2.21}, "O4": {"Vzz_1e21_V_per_m2": 12.9, "asymmetry": 0.3, "isotope": "17O", "quadrupole_coupling_size_MHz": 7.99, "highest_NQR_line_MHz": 2.35}, "O5": {"Vzz_1e21_V_per_m2": 13.0, "asymmetry": 0.37, "isotope": "17O", "quadrupole_coupling_size_MHz": 8.04, "highest_NQR_line_MHz": 2.35}, "O6": {"Vzz_1e21_V_per_m2": 13.2, "asymmetry": 0.93, "isotope": "17O", "quadrupole_coupling_size_MHz": 8.19, "highest_NQR_line_MHz": 2.19}}}, "ground_state": {"method": "r²SCAN+rVV10", "program": "dft", "energy_above_hull_meV_per_atom": 0, "magnetic_order": "none"}, "notes_on_the_results": {"notes": ["Where the asymmetry is near 1, Vzz's sign and axis say little."]}, "run_times": {"this_property": ["r²SCAN+rVV10 single point with electric field gradients (40 atoms, 100 k-points, 800 eV cutoff): 1.7 min on 16 vCPUs (AMD EPYC)."]}}